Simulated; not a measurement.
{"formula": "Mg2NbN3", "space_group": "C2/c", "property": "point defect", "of": {"defect": "interstitial H"}, "method": {"name": "r²SCAN supercell at one k-point, searched from several starting structures in PBEsol, corrected for its size, and set against HSE06's band edges", "program": "VASP 6.6.1, with our DFT code for the band edges and the permittivity, and pydefect 0.10.1 for the correction", "known_error": "Hydrogen's levels were 0.07 eV from measured ones on average in eight semiconductors; formation energies were 0.5 eV off for Schottky and Frenkel pairs, nearly all in halides, and a like calculation of neutral oxygen vacancies was 0.8 eV off."}, "notes": ["Charges from +1 to −1 were calculated, in a supercell of 72 atoms whose images lie 9.5 Å apart. There, at one mean-value k-point, away from Γ, VASP relaxed twelve defect structures with PBEsol, and then, with r²SCAN, the best at each charge that the defect held. A relaxation stops, often at its first step in the second functional, once it is predicted to gain under 4 meV more in the first or 8 meV in the second, and that gain is counted. One that runs out of steps may have up to 50 meV left. The size correction (after Kumagai and Oba) uses a static permittivity of 11 to 76 by axis.", "Only its likeliest places were calculated, so a lower one may have been missed. Only the nearest neighbours are listed, so longer bonds may be left out.", "The remaining notes are on the crystal's structure and ground state.", "The gap in r²SCAN is typically 20 to 30% too narrow, by our tests."], "structure": {"cell": {"a": 9.485, "b": 6.153, "c": 5.7, "beta": 117.83}, "sites": [["Mg", "8f", 0.1649, 0.0806, 0.0772], ["Nb", "4e", 0, 0.4106, 0.25], ["N", "4e", 0, 0.0995, 0.25], ["N", "8f", 0.1563, 0.4303, 0.0736]], "relaxed_in": "r²SCAN", "starting_structure": "a calculated one from the Materials Project"}, "values": {"host_band_gap_eV": 2.31, "stable_charges": [1, -1], "transition_levels": [{"charges": "+1/-1", "above_valence_band_eV": 1.94, "below_conduction_band_eV": 0.37}], "formation_energy_with_fermi_level_at_valence_band_top_eV": {"+1": -0.04, "-1": 3.85}, "formation_energy_with_fermi_level_in_mid_gap_eV": 1.12, "growth_for_these_energies": {"favours_the_defect": "most", "chemical_potentials_from_elements_at_0_K_eV": {"H": -0.71}, "in_equilibrium_with": ["H₂ gas at 1000 K and 1 bar"]}}, "ground_state": {"method": "r²SCAN", "program": "our DFT code", "energy_above_hull_meV_per_atom": 0, "magnetic_order": "none"}, "notes_on_the_results": {"notes": ["Aligned by the mean electrostatic potential, HSE06's valence-band top lies 0.48 eV below r²SCAN's, and its conduction-band bottom 0.25 eV above r²SCAN's, whose gap is 1.58 eV with the supercell's settings. Unless it is said below, a deep level stays put while those edges move, so its depth changes by that edge's shift.", "The level (+1/−1) takes more than one electron at once (negative U), and there the charge 0 lies 0.35 eV higher by a hydrogen-like estimate.", "At a charge of +1, it has 1 N at 1.04 Å. At a charge of −1, it has 1 Nb at 1.91 Å, 2 Mg at 2.22 to 2.32 Å and 3 N at 2.28 to 2.31 Å.", "H₂ is taken as no richer than at 1000 K and 1 bar, and all else is at 0 K. With the Fermi level less than 0.04 eV above the valence-band top its energy is below zero, so it would form until it had pushed the Fermi level back."]}, "run_times": {"this_property": ["Our DFT code, r²SCAN single point (12 atoms, 60 k-points): 6 s on 4 vCPUs (Intel Xeon 6975P-C).", "Our DFT code, HSE06 single point with band energies (12 atoms, 60 k-points, bands at 5 k-points): 46 s on 16 vCPUs (AMD EPYC).", "Our DFT code, r²SCAN single point with band energies (12 atoms, 5×5×5 k-mesh, bands at 4 k-points): 9 s on 4 vCPUs (AMD EPYC).", "Our DFT code, r²SCAN DFPT Γ-point phonons, permittivity and Born charges with their ground state (12 atoms, 105 k-points, further k-points of its own for the field's response): 44 s on 16 vCPUs (Intel Xeon).", "pydefect, finite-size charge corrections, 12 runs: 2 to 4 s each on 4 vCPUs (AMD EPYC), summing to 35 s.", "Its runs, timed or not, include those on the perfect crystal, and any on an element, but not those behind its hull of competing phases."]}}